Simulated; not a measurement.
{"formula": "Eu(IO3)2", "space_group": "C2/c", "property": "band gap", "method": {"name": "HSE06, without phonons or spin–orbit coupling", "program": "our DFT code", "known_error": "In our tests on three rock-salt chalcogenides of divalent europium, HSE06's gap was 1 to 1.5 eV narrower than the measured one, and we have no test on its other compounds."}, "notes": ["Whether the gap is direct is judged in the zone of the magnetic cell, which is twice as large as the crystal's primitive cell and folds its bands.", "With divalent europium this gap depends on the code: VASP's is usually about 0.3 eV narrower than our DFT code's.", "HSE06 with spin–orbit coupling isn't set up here for magnets.", "Spin–orbit coupling, which is left out, may change this gap.", "The remaining notes are on the crystal's structure and ground state.", "r²SCAN can make the volume of a compound of divalent Eu 5% too small.", "r²SCAN can choose the wrong magnetic order in a metal."], "caution": "The crystal's structure or ground state is in some doubt; see the notes after the results.", "values": {"band_gap_eV": 0.95, "gap_type": "direct", "least_direct_gap_eV": 0.95, "band_gap_with_spin_orbit_eV": null}, "structure": {"cell": {"a": 11.879, "b": 8.009, "c": 7.79, "beta": 126.58}, "sites": [["Eu", "4e", 0, 0.1514, 0.25], ["I", "8f", 0.1828, 0.4662, 0.7156], ["O", "8f", 0.0869, 0.342, 0.0793], ["O", "8f", 0.1363, 0.0387, 0.6358], ["O", "8f", 0.1811, 0.3856, 0.4924]], "relaxed_in": "r²SCAN", "starting_structure": "a calculated one from the Open Quantum Materials Database"}, "ground_state": {"method": "r²SCAN", "program": "our DFT code", "energy_above_hull_meV_per_atom": 69, "band_gap_eV": 0.0, "band_gap_with_spin_orbit_eV": 0.0, "magnetic_order": "antiferromagnetic", "kind_of_order_is_decided_in_this_method": false}, "notes_on_the_results": {"notes": ["The structure was relaxed as a metal's, since r²SCAN leaves it no gap.", "The remaining notes are on the crystal's structure and ground state.", "Another structure of this formula, one built by analogy with a form of SrI₂O₆, in space group P-1, lies 23 meV per atom below the crystal.", "The magnetic order is undecided, since the lowest states are too close to rank with confidence.", "r²SCAN puts europium's filled 4f states too high, which often closes a gap. In that functional the crystal's electrons nearly fill whole bands, so the real one may well be a semiconductor.", "Spin–orbit coupling takes the ground state's density of states at the Fermi level from 0.45 to 0.75 per eV per atom. So large a change may come from a sharp peak, and is then unreliable."]}, "run_times": {"this_property": ["Our DFT code, HSE06 single point with band energies, 2 runs (36 atoms, 24 k-points, spin-polarised): 86 s (bands at 6 k-points) and 1.9 min (bands at 7 k-points) on 32 vCPUs (AMD EPYC).", "Our DFT code, PBEsol+U single point (36 atoms, 4 k-points, spin-polarised): 9 s on 4 vCPUs (AMD EPYC).", "Our DFT code, HSE06 single point (36 atoms, 24 k-points, spin-polarised): 75 s on 32 vCPUs (AMD EPYC).", "Together these used 2.5 vCPU-hours."]}}